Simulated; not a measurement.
{"formula": "LiNbO3", "space_group": "R3c", "property": "point defect", "of": {"defect": "interstitial H"}, "method": {"name": "DD-RSH-CAM supercell at one k-point, with the atoms relaxed from where r²SCAN left them after a search in PBEsol, and corrected for its size, with r²SCAN's changes of energy in a larger supercell of 190 atoms", "program": "VASP 6.6.1, with our DFT code for the band gap and the permittivities, and pydefect 0.10.1 for the correction", "known_error": "This sort of defect wasn't checked systematically, but donors' levels deeper than 0.1 eV were 0.4 eV from measured ones on average, and anion vacancies' 0.2 eV; those tests had no larger supercell and no relaxation in the hybrid."}, "notes": ["Charges from +1 to −1 were calculated, in a supercell of 80 atoms whose images lie 10.3 Å apart. There, at one mean-value k-point, away from Γ, VASP relaxed 13 defect structures with PBEsol, and then, with r²SCAN, the best at each charge that the defect held. A relaxation stops, often at its first step in the second functional, once it is predicted to gain under 4 meV more in the first or 8 meV in the second, and that gain is counted. One that runs out of steps may have up to 50 meV left. The size correction (after Kumagai and Oba) uses a static permittivity of 24 to 39 by axis.", "VASP then relaxed the perfect cell and four of the defect's structures in DD-RSH-CAM, on the same lattice. The perfect cell's atoms moved by up to 0.04 Å, which gained 0.47 eV, and the defect's structures were given the same moves beforehand. The valence-band top is the perfect cell's highest level, moved by r²SCAN's step from its k-point to the true top. The gap of 6.21 eV is DD-RSH-CAM's by our DFT code on r²SCAN's structure, plus the 0.15 eV by which relaxing widened it at the cell's k-point. DD-RSH-CAM's share of exact exchange falls from 100% at short range to 20% at long range, which is the inverse of the crystal's electronic permittivity, and is half way between at 0.3 Å. Where a band edge is made of d levels whose shell isn't full, DD-RSH-CAM's gap can be far too wide: by 1 to 3 eV in the monoxides from MnO to NiO (Liu et al., 2020, J. Phys.: Condens. Matter 32, 015502). In our tests it is 0.7 eV too wide in TiO₂, whose shell is empty, and in LiCoO₂, whose cobalt has no moment, it is 6.5 eV where HSE06 gives 4.2.", "Only its likeliest places were calculated, so a lower one may have been missed. Only the nearest neighbours are listed, so longer bonds may be left out.", "The remaining notes are on the crystal's structure and ground state.", "In a wide-gap oxide of Ti, V, Nb, Ta, Mo or W, the gap in r²SCAN is typically 0 to 15% below the measured edge of absorption, by our tests."], "caution": "Some of these results are doubtful; see the notes after them.", "values": {"host_band_gap_eV": 6.21, "stable_charges": [1, 0, -1], "transition_levels": [{"charges": "+1/0", "above_valence_band_eV": 4.92, "below_conduction_band_eV": 1.29}, {"charges": "0/-1", "above_valence_band_eV": 5.75, "below_conduction_band_eV": 0.45}], "capture_of_a_carrier": {"charge_before": 0, "captures": "hole", "zero_phonon_line_eV": 4.92, "relaxation_energy_eV": 0.98, "mean_phonon_energy_meV": 97, "huang_rhys_factor": 10.1, "classical_barrier_to_nonradiative_capture_eV": 3.95, "emission_peak_if_radiative_eV": 3.94, "emission_width_at_300_K_eV": 0.74}}, "structure": {"cell": {"a": 5.137, "c": 13.885}, "sites": [["Li", "6a", 0, 0, 0], ["Nb", "6a", 0, 0, 0.2178], ["O", "18b", 0.0448, 0.3436, 0.2808]], "relaxed_in": "r²SCAN", "starting_structure": "a measured one from the Crystallography Open Database"}, "ground_state": {"method": "r²SCAN", "program": "our DFT code", "energy_above_hull_meV_per_atom": 0, "magnetic_order": "none"}, "notes_on_the_results": {"notes": ["With r²SCAN, VASP also relaxed the states that are stable or nearly so in a larger supercell, of 190 atoms whose images lie 13.7 Å apart, and corrected them likewise. That changed their energies by −0.01 eV at +1, 0.00 eV at 0 and −0.01 eV at −1. DD-RSH-CAM wasn't run in that cell, and its energies at those charges are given the same changes.", "As the Fermi level rises through the gap, the defect's charge goes from +1 to 0, then −1. (+1/0) lies 4.92 eV above the valence-band top and 1.29 eV below the conduction-band bottom. (0/−1) lies 5.75 eV above the valence-band top and 0.45 eV below the conduction-band bottom.", "Counting from the valence-band top, the study from r²SCAN's energies, in HSE06's gap of 5.0 eV, has (+1/0) at 4.32 eV; (0/−1) unsettled at 4.61 eV. That puts (+1/0) 0.72 eV below HSE06's conduction-band bottom. That study's energy at a charge of 0 isn't plain r²SCAN's, whose self-interaction tends to spread a carrier. The trapped electron's energy is taken from its orbital, as calculated in the same structure without that carrier.", "At a charge of +1, it has 1 O at 0.97 Å. At a charge of 0, with one unpaired electron and 78% of the atoms' spin on one Nb, it has 1 O at 0.96 Å. At a charge of −1, it has 1 Nb at 1.67 Å and 1 Li at 2.00 Å.", "The defect's own relaxation in DD-RSH-CAM gained 0.06 eV at +1, 0.10 eV at 0 and 0.02 eV at −1. With self-interaction taken out, the study in r²SCAN traps an electron 0.72 eV from the conduction-band bottom, at a charge of 0. Methods can differ by half an eV or more on such a carrier, even on one structure.", "From H₂ gas at 1000 K and 1 bar, whatever else that would form, H⁺ costs −3.60 eV with the Fermi level at the valence-band top.", "At a charge of 0 the defect can capture a hole from the valence-band top, which frees 4.92 eV. The atoms then move, by 1.7 amu^½ Å in mass-weighted distance, and give 0.98 eV to phonons, so the emission peaks at 3.94 eV. Of that relaxation, 0.29 eV is the correction for the cell's size, mostly for the ions' polarisation beyond it. The motion and its forces are only those within the cell. By the forces that set off that motion, the phonons' mean energy is 97 meV, and so the Huang–Rhys factor is 10. That makes the band 0.73 eV wide at half its height in the cold, and 0.74 eV at 300 K. The two states' parabolas cross 4.0 eV up, which is the classical barrier to capture without light. Any error in DD-RSH-CAM's gap passes into these energies. Stiff modes rule the phonons' mean energy, so the Huang–Rhys factor is a lower bound. This hybrid's light wasn't checked against measurement.", "In the study in r²SCAN, the last electron at a charge of −1 is bound hardly more deeply, if at all, than one that traps itself in the perfect crystal, which gains 0.37 eV with its self-interaction avoided. So it may belong or pass to the host, and that charge may not be stable."]}, "run_times": {"this_property": ["Our DFT code, r²SCAN DFPT permittivity and Born charges with their ground state (10 atoms, 108 k-points, 108-point k-mesh for the density and further k-points of its own for the field's response): 11 s on 4 vCPUs (Intel Xeon).", "Our DFT code, RPA@r²SCAN dielectric matrix at one q-point with its ground state (10 atoms, 4 k-points, 950 empty bands, 150 eV screening cutoff): 3 s on 16 vCPUs (AMD EPYC).", "Our DFT code, DD-RSH-CAM single point (10 atoms, 4×4×4 k-mesh): 25 s on 16 vCPUs (AMD EPYC).", "Our DFT code, DD-RSH-CAM's screened stand-in single point with band energies (10 atoms, 4×4×4 k-mesh, bands at 5 k-points): 25 s on 16 vCPUs (AMD EPYC).", "Our DFT code, r²SCAN single point (10 atoms, 108 k-points): 6 s on 4 vCPUs (AMD EPYC).", "Our DFT code, HSE06 single point with band energies (10 atoms, 4×4×4 k-mesh, bands at 5 k-points): 23 s on 16 vCPUs (AMD EPYC).", "Our DFT code, r²SCAN single point with band energies (10 atoms, 6×6×6 k-mesh, bands at 4 k-points): 8 s on 4 vCPUs (AMD EPYC).", "Our DFT code, r²SCAN DFPT Γ-point phonons, permittivity and Born charges with their ground state (10 atoms, 108 k-points, 108-point k-mesh for the density and further k-points of its own for the field's response): 26 s on 4 vCPUs (AMD EPYC 9R45).", "pydefect, finite-size charge corrections, 29 runs: 2 to 4 s each on 4 vCPUs, summing to 72 s.", "Its runs, timed or not, include those on the perfect crystal, and the semilocal search for the defect's structures."]}}